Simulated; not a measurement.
{"formula": "Ag2VI3O11", "space_group": "Pbca", "property": "relaxed structure and ground state", "method": {"name": "PBEsol", "program": "dft", "in_general": "The crystal is relaxed with density functional theory in a plane-wave PAW code, using PBEsol, a GGA functional, with spin. DFT starts from a learned potential's guess (PET-MAD or PET-OMat) where that lies near the starting structure, and from the starting structure too where the guess goes far. A few collinear magnetic orders are tried wherever a moment survives, and the relaxation keeps the starting symmetry unless such an order lowers it. All this is at 0 K, for perfectly ordered crystals, without zero-point energy, spin–orbit coupling, a Hubbard U or long-range dispersion forces."}, "structure": {"cell": {"a": 7.009, "b": 34.271, "c": 7.813}, "sites": [["Ag", "8c", 0.0485, 0.0812, 0.2217], ["Ag", "8c", 0.047, 0.2402, 0.7825], ["V", "8c", 0.0285, 0.582, 0.7794], ["I", "8c", 0.1907, 0.6816, 0.0436], ["I", "8c", 0.198, 0.6487, 0.5313], ["I", "8c", 0.2466, 0.0041, 0.0112], ["O", "8c", 0.0266, 0.1192, 0.8844], ["O", "8c", 0.0416, 0.6884, 0.4653], ["O", "8c", 0.0489, 0.5315, 0.9099], ["O", "8c", 0.0497, 0.0362, 0.9401], ["O", "8c", 0.0767, 0.1864, 0.424], ["O", "8c", 0.0706, 0.6097, 0.9439], ["O", "8c", 0.1894, 0.6918, 0.8118], ["O", "8c", 0.199, 0.6209, 0.328], ["O", "8c", 0.237, 0.5295, 0.2215], ["O", "8c", 0.2247, 0.7318, 0.1145], ["O", "8c", 0.2392, 0.0743, 0.6934]], "relaxed_in": "PBEsol", "starting_structure": "a measured one from the Crystallography Open Database", "before_relaxation": {"space_group": "Pbca", "cell": {"a": 7.172, "b": 35.245, "c": 7.776}, "sites": [["Ag", "8c", 0.0529, 0.0834, 0.2249], ["Ag", "8c", 0.0536, 0.2385, 0.7829], ["V", "8c", 0.0485, 0.5805, 0.7778], ["I", "8c", 0.1777, 0.6847, 0.0531], ["I", "8c", 0.1871, 0.6484, 0.5332], ["I", "8c", 0.2482, 0.0076, 0.0165], ["O", "8c", 0.0179, 0.1196, 0.8801], ["O", "8c", 0.0458, 0.6867, 0.4612], ["O", "8c", 0.0545, 0.5301, 0.9022], ["O", "8c", 0.0561, 0.0369, 0.9447], ["O", "8c", 0.0747, 0.1869, 0.4173], ["O", "8c", 0.0835, 0.6055, 0.947], ["O", "8c", 0.1813, 0.6896, 0.8229], ["O", "8c", 0.202, 0.6213, 0.3351], ["O", "8c", 0.2211, 0.5312, 0.2225], ["O", "8c", 0.2207, 0.7336, 0.1053], ["O", "8c", 0.2348, 0.0738, 0.6925]]}}, "values": {"volume_Å3_per_atom": 13.8, "density_g_per_cm3": 5.83, "formation_energy_eV_per_atom": -0.726, "band_gap_eV": 0.74, "least_direct_gap_eV": 0.78, "magnetic_order": "none"}, "measured": ["The calculation began from the structure of COD 7024504 (Sun et al., Dalton transactions (Cambridge, England : 2003), 2010, doi:10.1039/b917907k)."], "notes_on_the_results": {"notes": ["Relaxed Ag₂VI₃O₁₁: space group Pbca, 136 atoms in the primitive cell, 13.80 Å³ per atom, 5.83 g/cm³", "Neighbours: Ag1 has 7 O (3 at 2.24 to 2.38 and 4 at 2.69 to 2.94 Å) [1 more O at 3.41 Å]. Ag2 has 6 O at 2.28 to 2.76 Å [1 more O at 3.06 Å]. V has 6 O (5 at 1.62 to 2.01 and 1 at 2.39 Å) [VO₆ octahedron, uneven bonds, angles 76 to 103°]. I1 has 4 O (3 at 1.83 to 1.90 and 1 at 2.47 Å) [IO₃ trigonal pyramid]. I2 has 4 O at 1.82 to 2.21 Å. I3 has 3 O (1 at 1.85, 1 at 1.86 and 1 at 1.89 Å) [IO₃ trigonal pyramid]. O1 has 1 V at 1.85 Å, 1 I at 1.98 Å (V–O–I 115°) and 1 Ag at 2.94 Å. O2 has 2 I at 1.82 and 2.47 Å (122° apart) and 1 Ag at 2.72 Å. O3 has 1 I at 1.89 Å and 1 V at 2.01 Å (I–O–V 134°). O4 has 1 I at 1.85 Å, 1 V at 2.39 Å (I–O–V 141°) and 1 Ag at 2.69 Å. O5 has 2 I at 1.90 and 2.21 Å (127° apart) and 1 Ag at 2.76 Å. O6 has 1 V at 1.62 Å and 1 Ag at 2.91 Å (V–O–Ag 117°). O7, O8 and O10 have 1 I at 1.83 to 1.85 Å and 2 Ag at 2.24 to 2.49 Å. O9 has 1 I at 1.86 Å and 2 Ag at 2.32 and 2.71 Å. O11 has 2 V at 1.78 and 1.91 Å (147° apart). The shortest Ag–Ag distance is 3.53 Å, V–V 3.53 Å and Ag–V 3.93 Å.", "The strongest bonds, judged by their lengths, form layers, and the shortest contact between those is I–O at 2.52 Å.", "DFT ends in this structure both from the starting structure and from a learned potential's guess.", "Formation energy: −0.726 eV per atom, from fcc Ag (space group Fm-3m), bcc V (space group Im-3m), solid I₂ (space group Cmce) and O₂ molecules.", "Magnetism: no moments. No lower state came from starting with parallel or opposed spins.", "Band gap (PBEsol): 0.74 eV, indirect, from Γ to a point near k = (0.31, 0, 0). At their nearest, the two edges' k-points lie 0.27 Å⁻¹ apart. The least direct gap is 0.78 eV, at a point near k = (0.25, 0, 0). Here k is in the reciprocal axes of the conventional cell."]}, "run_times": {"this_calculation": ["The learned potential PET-OMat, first guess at the structure, which DFT may not use (136 atoms): 37 s on 4 vCPUs (AMD EPYC).", "PBEsol single point, 7 runs (136 atoms): from 31 s (12 k-points, light settings) to 3.3 min (64 k-points) on 16 vCPUs (AMD EPYC), summing to 14 min.", "PBEsol relaxation, 4 runs (136 atoms): from 81 s (12 k-points, 2 steps) to 6.6 min (18 k-points, 15 steps) on 16 vCPUs (AMD EPYC), summing to 11 min.", "PBEsol single point with band energies, 3 runs (136 atoms, 18 k-points): from 1.8 min (bands at 16 k-points) to 4.2 min (bands at 41 k-points) on 16 vCPUs, summing to 8.2 min.", "Together these used 8.8 vCPU-hours."]}}